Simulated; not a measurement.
{"property": "capture of carriers at a defect's level", "host": "monoclinic HfO₂", "formula": "HfO2", "space_group": "P2_1/c", "defect": "Al on a site of Hf next to Lu on a site of Hf", "symbol": "Al_Hf–Lu_Hf", "level": "(-1/-2)", "series": ["Capture at the levels of Al_Hf–Lu_Hf in monoclinic HfO₂", "Capture at the (-1/-2) level of Al_Hf in monoclinic HfO₂, alone and with a neighbouring defect", "Capture at the (-1/-2) level of Lu_Hf in monoclinic HfO₂, alone and with a neighbouring defect"], "method": "Every value is calculated by DFT, and not measured, in our plane-wave PAW DFT code. Each is under its method's name: the screened hybrid HSE06; DD-r²SCAN, which is r²SCAN with a share of 1/ε∞ = 0.22 of unscreened exact exchange; the middle-range hybrid HISS; or plain r²SCAN, whose gap is too narrow. The cell has 144 sites, on r²SCAN's lattice, with one mean-value k-point and smooth cutoffs centred on 510 eV (HSE06 and HISS) and 540 eV (DD-r²SCAN and r²SCAN). Each charge's start came from a search of many sites, shapes and spins in r²SCAN and HSE06, on an earlier build. HSE06 relaxed those starts. To find two states that a downhill path joins, one charge's structure is then given the other charge and relaxed. Each method relaxed both states at those spins, and followed each along the line through the minima, with closed shells kept unpolarised. Lower electronic states were searched for at both minima's structures, and not at the other points. The points take a looser SCF tolerance than the default, which moved a test's energy by under 0.2 meV. Where the carrier leaves its orbital on the defect, the difference of the two curves is extended as a straight line. Levels have Kumagai and Oba's correction (Phys. Rev. B 89, 195205), and count from that method's own band edges. The ions beyond the cell are added, as a second vibration that a point charge displaces, to the relaxation energies, Huang–Rhys factors, light, barriers and cross-sections. Cross-sections follow Alkauskas, Yan and Van de Walle (Phys. Rev. B 90, 075202), on each method's anharmonic curves. All take HSE06's electron–phonon coupling with the bands within 26 meV of the edge, uncorrected for the cell's charge, and a point charge's Sommerfeld factor at HSE06's harmonic mean mass. That analysis is by our own code. There is no spin–orbit coupling, dispersion term, vibrational entropy or narrowing of the gap by vibrations.", "lab_check": {"result": "This kind missed most of the marks that were set before it was compared with measurements. Only its levels passed. The figures are HSE06's, mostly for Si, Ge and GaN, and no gate oxide or silicon nitride was checked.", "levels": "Passed in HSE06 and DD-r²SCAN, and missed in the other two. 55 of 57 were found, and missed by 0.13 eV on average (10% of the gap), and by up to 0.67. DD-r²SCAN's missed by 0.13, HISS's by 0.18 and r²SCAN's by 0.28. Differences within a host missed by 0.14 eV, which is 90% of their mean size, though those over 0.2 eV had the right sign in 93% of pairs. The only three in oxides (Ga₂O₃ and ZnO) were all about 0.4 eV too shallow (34 to 71% of their depth). HSE06's gaps of GaN and AlN are 8% too narrow, and the other hybrids' 5 to 16% too wide. Oxides' gaps may be further off.", "relaxation_energies": "Missed. 20 were too large by 0.17 eV on average (53% of the measured mean), as an offset and not a factor, and the other hybrids' were larger still. In GaN about 0.07 eV of that comes from how the measured ones are defined. Changes within a host were good to 28%, and those over 0.1 eV had the right sign in 96% of pairs. Ten phonon energies were 37% too low, largely as they leave out the ions beyond the cell.", "light": "Missed. All 16 energies were too low, by 0.45 eV on average (17%; DD-r²SCAN's missed by 12% and HISS's by 11%) and by up to 1.3 in ZnO, though changes over 0.2 eV within a host all had the right sign. Ten widths in GaN were within 11% on average, but their order was unreliable.", "cross_sections": "Missed badly. 30 of 44 got a value. The 16 that release under three times their relaxation energy were off by a median factor of 10, and by up to 10⁵. The other 14 were off by a median factor of about 6,000, and by up to 10¹⁰ or more, nearly all too low, as were all 7 at attractive centres.", "barriers": "Missed. The cross-sections' own had a value for only 11, which missed by 0.02 eV on average, or as much as their size. Of the 16 classical barriers on the curves, 8 were under 0.1 eV, and the rest were 0.12 to 2.3 eV. So a high barrier or a small cross-section here doesn't show that the real capture is slow."}, "known_error": "A random sample, of 69 levels of 25 defects, was repeated in HSE06 in a cell about twice as large, at one k-point. In gaps over 2 eV the levels moved by 0.3% of the gap on average, the relaxation energies by 1.5% of their mean and the barriers by 5% of theirs. In narrower gaps those were 1.3%, 7% and 27%, the last mostly in a few cases. Cross-sections typically moved under twofold, but at worst by over 10⁵ (in Ge). By the later, fuller set of those repeats, about one in nine distances between the minima, and one in seven Huang–Rhys factors, moved by 10% or more. Searching 26 crossings in all coordinates changed their barriers by about 20% of their mean, and lowered 5 by over 0.1 eV. In a small cell, VASP's HSE06 repeated 172 sums of the two relaxation energies to 0.3% of their mean in the wider gaps, and to 0.5% in the narrower. In one more it ended in another electronic state, and was 55% higher. A barrier that rests on an extended curve is rough. Searching 61 defects again, with three times the random moves, found a lower state at 7 of their 183 stable charges (4%).", "definitions": "Q is the mass-weighted distance along the straight line from the higher charge's minimum (x = 0) to the lower's (x = 1). A charge's relaxation energy is its energy at the other's structure above its own minimum. Its phonon energy is from the cell's curvature along Q about that minimum, and its Huang–Rhys factor counts the phonons in its relaxation. A barrier on the curves is the least classical energy at which the two states meet, with the carrier at its band's edge. Tunnelling or a crossing off the line can make a real activation energy far lower, and a repulsive centre's field adds to it. Marcus's is (released − λ)²/4λ, for the mean relaxation energy λ, where the two are within twofold. A capture is inverted if it releases more than the final charge's relaxation energy. Light's energies are vertical ones, between the level and that band's edge. They're given where they lie in the gap and both charges keep the carrier on the defect, and don't show that it glows. A width is at half height, for a Gaussian. It takes one vibration along the line for all those in the cell, and so is narrower than they would give wherever soft and stiff ones both take part. A cross-section is for direct capture by many phonons alone, into one final structure, and is the coefficient over √(3kT/m), with the density-of-states mass. It leaves out capture through excited or hydrogen-like states, other vibrations, Auger capture and light, so a real one can be far larger. The carrier is taken to be in its band, though many oxides trap holes by themselves. A host's atom between the sites, with an empty site beside it, has sometimes just swung aside by about 1 Å, with its bonds whole. A small v is a vacancy.", "notes_with_values_in_HSE06_unless_they_name_another_method": ["In this host HSE06 traps a hole with no defect, about 0.11 eV from its band's edge. So a defect binds one only by as much as its level is deeper than that.", "Some of these results are doubtful; see the notes after them."], "band_gap_eV": {"HSE06": 5.72, "DD-r²SCAN": 6.58, "HISS": 6.58, "r²SCAN": 4.59}, "level_above_valence_band_eV": {"HSE06": 1.25, "DD-r²SCAN": 1.69, "HISS": 1.71, "r²SCAN": 0.59}, "distance_between_the_minima_u½Å": {"HSE06": 3.18, "DD-r²SCAN": 3.29, "HISS": 3.4, "r²SCAN": 2.74}, "longest_move_of_an_atom_Å": {"HSE06": 0.27, "DD-r²SCAN": 0.26, "HISS": 0.25, "r²SCAN": 0.21}, "part_of_each_relaxation_energy_from_ions_beyond_the_cell_eV": 0.28, "states": [{"charge": -1, "net_spin_μB": 1, "structure_in_HSE06": "One Lu lies on a 7-fold site of Hf, with 7 O at 2.12 to 2.56 Å. One Al lies 0.34 Å from a 7-fold site of Hf, with 6 O at 1.85 to 2.15 Å. Those two atoms are 3.99 Å apart.", "relaxation_is_a_rough_one_from_an_extended_curve_in": "HSE06, DD-r²SCAN and r²SCAN", "relaxation_energy_eV": {"HSE06": 1.18, "DD-r²SCAN": 1.29, "HISS": 1.39, "r²SCAN": 0.87}, "phonon_energy_meV": {"HSE06": 30, "DD-r²SCAN": 31, "HISS": 31, "r²SCAN": 26}, "Huang_Rhys_factor": {"HSE06": 33.0, "DD-r²SCAN": 36.0, "HISS": 39.0, "r²SCAN": 26.0}}, {"charge": -2, "net_spin_μB": 0, "structure_in_HSE06": "One Lu lies on a 7-fold site of Hf, with 7 O at 2.14 to 2.41 Å. One Al lies on a 7-fold site of Hf, with 6 O at 1.86 to 2.11 Å. Those two atoms are 3.75 Å apart.", "relaxation_energy_eV": {"HSE06": 1.74, "DD-r²SCAN": 1.82, "HISS": 1.92, "r²SCAN": 1.34}, "phonon_energy_meV": {"HSE06": 36, "DD-r²SCAN": 36, "HISS": 36, "r²SCAN": 35}, "Huang_Rhys_factor": {"HSE06": 44.0, "DD-r²SCAN": 46.0, "HISS": 49.0, "r²SCAN": 33.0}}], "electron_capture": {"reaction": "Al_Hf–Lu_Hf(-1) + e⁻ → Al_Hf–Lu_Hf(-2)", "centre": "repulsive", "energy_released_eV": {"HSE06": 4.47, "DD-r²SCAN": 4.89, "HISS": 4.86, "r²SCAN": 3.99}, "Marcus's_barrier_eV": {"HSE06": 1.54, "DD-r²SCAN": 1.79, "HISS": 1.56, "r²SCAN": 1.89}, "emitted_light_eV": {"HSE06": 2.72, "DD-r²SCAN": 3.07, "HISS": 2.94, "r²SCAN": 2.65}, "its_width_at_0_K_eV": {"HSE06": 0.67, "DD-r²SCAN": 0.68, "HISS": 0.68, "r²SCAN": 0.62}, "absorbed_light_that_frees_the_carrier_eV": {"HISS": 6.25}, "direct_multiphonon_cross_section_at_300_K_cm²": {"HSE06": "under 1e-24", "DD-r²SCAN": "under 1e-24", "HISS": "under 1e-24", "r²SCAN": "under 1e-24"}, "in_HSE06": {"coupling_eV_per_u½Å": 0.013, "coupling_taken_at": "Al_Hf–Lu_Hf(-1)", "Sommerfeld_factor_at_300_K": 0.009}}, "hole_capture": {"reaction": "Al_Hf–Lu_Hf(-2) + h⁺ → Al_Hf–Lu_Hf(-1)", "centre": "attractive", "energy_released_eV": {"HSE06": 1.25, "DD-r²SCAN": 1.69, "HISS": 1.71, "r²SCAN": 0.59}, "barrier_rests_on_an_extended_curve_in": "HSE06, DD-r²SCAN, HISS and r²SCAN", "barrier_on_the_curves_eV": {"HSE06": 0.0, "DD-r²SCAN": 0.04, "HISS": 0.01, "r²SCAN": 0.02}, "Marcus's_barrier_eV": {"HSE06": 0.01, "DD-r²SCAN": 0.0, "HISS": 0.0, "r²SCAN": 0.06}, "emitted_light_eV": {"HISS": 0.33}, "absorbed_light_that_frees_the_carrier_eV": {"HSE06": 3.0, "DD-r²SCAN": 3.51, "HISS": 3.63, "r²SCAN": 1.93}, "doubts_on_the_cross_section": "A value over 1.4e-14 cm² passes what s-wave scattering allows at 300 K, so it only shows that the capture is very fast.", "direct_multiphonon_cross_section_at_300_K_cm²": {"HSE06": 1.1e-12, "DD-r²SCAN": 4e-13, "HISS": 7.9e-13, "r²SCAN": 3.6e-13}, "its_range_among_the_hybrids_in_decades": 0.4, "in_HSE06": {"coupling_eV_per_u½Å": 0.03, "coupling_taken_at": "Al_Hf–Lu_Hf(-1)", "Sommerfeld_factor_at_300_K": 30.0, "coefficient_at_300_K_cm³_per_s": 7e-06, "cross_section_cm²": {"150 K": 2.3e-12, "450 K": 6.4e-13}, "its_activation_energy_near_300_K_eV": -0.03}}, "agreement_between_methods": {"the_level_lies": {"in the gap's lower half": "HSE06, DD-r²SCAN, HISS and r²SCAN"}, "the_lower_barrier_on_the_curves_is": {"the hole's": "HSE06, DD-r²SCAN, HISS and r²SCAN"}, "the_electron's_capture_is": {"inverted": "HSE06, DD-r²SCAN, HISS and r²SCAN"}, "the_hole's_capture_is": {"inverted": "HSE06, DD-r²SCAN and HISS", "not inverted": "r²SCAN"}, "range_of_λ_among_the_hybrids_as_percent_of_its_mean": 12}, "atoms_in_HSE06": {"orbital_that_takes_the_carrier": "By Löwdin's projections at x = 0.5 and one k-point, which can make like atoms differ, it has 43% on O2 (mostly p) and 36% on O13 (mostly p), and 6% on the half of the atoms that is furthest from the defect.", "bonds_and_near_distances_that_change_most_Å_from_-1_to_-2": ["O2–O13 2.18 → 2.57", "O2–Lu1 2.564 → 2.210", "O4–Al1 1.945 → 2.112", "O14–Hf1 2.112 → 2.213", "O10–Lu1 2.249 → 2.345", "Hf2–O13 2.124 → 2.030", "O12–Lu1 2.321 → 2.406"], "columns": "atom | place at x = 0, in Å from the defect's middle | move to x = 1, in Å | moments at x = 0 and 1, in μB | Bader charges likewise", "nearest_atoms": ["Lu1 | -1.40 1.39 0.33 | 0.08 -0.06 0.00 | 0.02 0.00 | 2.24 2.24", "Al1 | 1.40 -1.39 -0.33 | -0.08 0.12 0.07 | 0.01 0.00 | 2.59 2.59", "O1 | -0.22 -2.26 -0.39 | -0.01 -0.01 -0.01 | 0.01 0.00 | -1.46 -1.46", "O2 | 0.77 0.07 0.69 | -0.25 0.08 -0.04 | 0.53 0.00 | -1.13 -1.50", "O3 | 0.71 -0.54 -1.93 | -0.01 0.00 -0.02 | 0.01 0.00 | -1.44 -1.44", "O4 | 2.47 -2.69 -1.29 | 0.01 -0.01 0.00 | 0.00 0.00 | -1.48 -1.45", "O5 | 2.12 -2.49 1.24 | -0.03 0.03 0.01 | 0.00 0.00 | -1.47 -1.48", "O6 | -0.21 2.97 -0.42 | -0.02 0.03 0.01 | 0.00 0.00 | -1.37 -1.37", "O7 | 3.00 -0.12 -1.02 | -0.05 0.00 0.04 | 0.00 0.00 | -1.46 -1.47", "O8 | -0.63 2.08 2.26 | 0.01 0.01 0.01 | 0.00 0.00 | -1.37 -1.37", "O9 | -2.12 -0.11 -1.11 | -0.02 -0.01 -0.01 | 0.00 0.00 | -1.42 -1.42", "O10 | -3.02 2.56 1.35 | -0.01 0.00 0.01 | 0.00 0.00 | -1.41 -1.42", "O11 | -2.56 -0.17 1.57 | -0.03 -0.01 0.00 | 0.00 0.00 | -1.41 -1.41", "O12 | -2.59 2.50 -1.32 | -0.01 0.01 -0.01 | 0.00 0.00 | -1.41 -1.41", "O13 | 2.70 0.06 1.71 | 0.13 0.01 0.06 | 0.38 0.00 | -1.14 -1.37", "Hf1 | 1.04 1.00 2.61 | 0.02 -0.07 -0.12 | 0.00 0.00 | 2.75 2.75", "Hf2 | 3.23 -1.59 2.94 | 0.01 0.05 0.00 | 0.01 0.00 | 2.76 2.75", "O14 | 1.71 2.48 3.96 | 0.01 -0.01 -0.02 | 0.00 0.00 | -1.41 -1.41"]}, "curves_in_HSE06": {"columns": "x | Q in u½Å | the cell's energy in eV above its own minimum, of Al_Hf–Lu_Hf(-1) | of Al_Hf–Lu_Hf(-2). Brackets mark a point that the curve leaves out, as one charge's electrons are changing their state there or before it, and a dash one that wasn't obtained.", "points": ["-1.33 | -4.22 | 2.631 | (8.037)", "-1.02 | -3.23 | 1.430 | 6.118", "-0.70 | -2.22 | 0.627 | 4.285", "-0.37 | -1.19 | 0.166 | 2.765", "0.00 | 0.00 | 0.000 | 1.459", "0.25 | 0.80 | 0.065 | 0.824", "0.50 | 1.59 | 0.244 | 0.370", "0.75 | 2.39 | 0.509 | 0.094", "1.00 | 3.18 | (0.804) | 0.000", "1.31 | 4.16 | (1.067) | 0.152", "1.60 | 5.10 | – | 0.623", "1.88 | 5.99 | – | 1.433", "2.16 | 6.86 | – | 2.644"]}, "host_crystal": {"primitive_cell_Å": ["5.1136 0.0000 -0.0068", "0.0000 5.1816 0.0000", "-0.8647 0.0000 5.2237"], "supercell_matrix": [[-1, 2, -1], [1, 2, 1], [2, -1, -1]], "nearest_image_Å": 12.4, "means_over_directions_in_r²SCAN": {"optical_permittivity": 4.55, "static_permittivity": 17.6, "mean_longitudinal_optical_phonon_meV": 83}, "masses_of_one_band_and_valley_in_HSE06": {"electron": {"density_of_states": 1.6, "harmonic_mean": 1.3}, "hole": {"density_of_states": 3.1, "harmonic_mean": 2.7}}}, "notes_on_the_results": {"notes_with_values_in_HSE06_unless_they_name_another_method": ["Al_Hf–Lu_Hf(-1) is never the lowest charge (a negative U), by at least 0.24 eV: 0 and -2 are equal at 1.50 eV from the valence band's edge.", "In HISS the carrier changes its orbital on the defect between the minima. The curves keep to one orbital, so barriers beyond that change are less sure."]}, "run_times": ["HSE06 relaxation and search for lower electronic states in our DFT code, 3 runs (144 atoms): 32 to 35 s each on one H100.", "HSE06 in our DFT code: both charges' relaxations, the points of both curves, and the searches for lower electronic states (144 atoms): 258 s on one H100.", "HSE06 relaxation of the perfect supercell, and band edges in the primitive cell, in our DFT code (144 atoms): 19 s on one H200.", "HSE06 electron–phonon couplings with the band edges in our DFT code (144 atoms): 192 s on one H100.", "DD-r²SCAN in our DFT code: both charges' relaxations, the points of both curves, and the searches for lower electronic states (144 atoms): 381 s on one H100.", "DD-r²SCAN relaxation of the perfect supercell, and band edges in the primitive cell, in our DFT code (144 atoms): 17 s on one H200.", "HISS in our DFT code: both charges' relaxations, the points of both curves, and the searches for lower electronic states (144 atoms): 403 s on one H100.", "HISS relaxation of the perfect supercell, and band edges in the primitive cell, in our DFT code (144 atoms): 49 s on one H200.", "r²SCAN in our DFT code: both charges' relaxations, the points of both curves, and the searches for lower electronic states (144 atoms): 1,740 s on 32 vCPUs (Intel Xeon 6975P-C).", "r²SCAN relaxation of the perfect supercell, and band edges in the primitive cell, in our DFT code (144 atoms): 20 s on 32 vCPUs (AMD EPYC)."]}